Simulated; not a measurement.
{"step": "Al(CH3CH(CH2)CH3)2(dmap)* → Al(CH3CH(CH2)CH3)2* + dmap*", "abbreviations": {"CH3CH(CH2)CH3": "isobutyl, C4H9", "dmap": "1-dimethylamino-2-propoxide, C5H12NO"}, "face": "η₂-CuAl(001)", "about": "Part of a network of reactions for the thermal atomic layer deposition of CuAl on itself. The slab was cut from the crystal at rev-vdW-DF2's lattice (a = 12.064, b = 4.085, c = 6.914 Å), and is 11.3 Å thick, with its lowest 70% of atoms held and Al and Cu outermost. That cell is monoclinic, with β = 124.9°. In rev-vdW-DF2 it had the lowest surface energy of 43 endings of 6 low-index faces that aren't polar, each in its smallest cell, at chemical potentials midway between those of the film's equilibria with its two neighbouring solids. In rev-vdW-DF2's tests of this slab with Cl, CO and an adatom, a finer k-mesh than the energies' moved an energy of adsorption by up to 0.02 eV (1.6%), a wider cell (where the site was the same) by 0.01 eV (1.1%), and more held layers by 0.05 eV (3.6%), where the percentages are of those energies' mean size. The film is taken to be this form of the crystal, though it may grow in another, or be amorphous.", "method": "Plane-wave PAW DFT in our DFT code. rev-vdW-DF2 made the structures and vibrations, from starts that learned potentials proposed, and r²SCAN+rVV10, optB88-vdW and RPBE are single points on those structures. optB88-vdW is close kin to rev-vdW-DF2, so their agreement shows little, and RPBE has no dispersion, so it binds large fragments too weakly. A star marks what is adsorbed. Each fragment is alone in its cell on a clean face, where a film that grows is crowded and rough. Energies are electronic, with no zero-point energy unless they say so. The slab is Al72Cu66, with its lowest 96 atoms held, in a cell of 1.48 nm² by 30 Å, with a dipole correction. Its k-mesh is 2×2 shifted for structures and 3×3 shifted for energies, which are extrapolated from a Gaussian smearing of 0.2 eV. Each energy had a search for lower electronic states. rev-vdW-DF2's also tested for a magnet, and the other methods have spin only where it found one. Wavenumbers are with the slab held still, so by the reduced mass the stretch of a bond to one of its atoms is too low, by up to about half where that atom is much the lighter. Reactants and products are each at their lowest found, and apart, from runs that aren't among those timed here. Free molecules and solids were relaxed in rev-vdW-DF2 too, in cells and meshes of their own, and each method has one cutoff for them and the slab. Atoms count as bonded within 1.22 times the sum of their covalent radii plus 0.1 Å, and hollows of different stacking aren't told apart.", "search": "The learned potential PET-MAD began 32 scans, and refined the lowest, which it also tried at 24 other places. Another learned potential climbed from 32 copies of the lowest tops. A second search began from a low pose of Al(CH3CH(CH2)CH3)2(dmap)* that DFT had relaxed. DFT tried 4 of the lowest paths, and a lower one may exist. Moves between sites and conformers are taken to be faster than the step. One calculator jumped between all these structures, which is the likely cause of any warning on its trajectory's energy.", "known_errors": ["Against 15 barriers of small molecules on Ru, Rh, Ir and NiAl, derived from measurements (three are those of functionals that match molecular beams, one of them RPBE), the mean absolute error was 0.41 eV (46% of the mean size) in rev-vdW-DF2, 0.50 (55%) in r²SCAN+rVV10, 0.35 (39%) in optB88-vdW and 0.16 (18%) in RPBE. On average rev-vdW-DF2 put the 7 from the gas 0.56 eV (77%) too low, the 5 splittings on the surface 0.29 eV (31%) too low and the 3 recombinations 0.28 eV (22%) too high. In rev-vdW-DF2, 29 differences between them of over 0.2 eV (0.87 on average) were 58% off, and 86% had the right sign. So rev-vdW-DF2 missed our pass mark (0.2 eV and 25%, with differences under 50% off and 85% right in sign). RPBE met it. Trends between faces are barely tested. No measured case had a halogen, a precursor or a large ligand, or was on Mo or a silicide.", "In all 26 whole reactions that were checked against tabulated enthalpies (of metal halides, carbonyls and RuO₄), all four methods put the way from the gaseous precursor to the film too far uphill, by a mean 1.6 to 1.9 eV a molecule (47% to 57% of the mean size). Their spread doesn't show this error, and how it's shared among the steps is unknown.", "A random 162 steps were searched again on PET-MAD alone, about three times as hard and from another seed. In rev-vdW-DF2 its top was over 0.1 eV lower (about 14% of a typical barrier) in 24, and that much higher in 11. Only 10 of the lower ones were converged saddles that lead to the products, and those were at most 0.5 eV lower.", "As a test of the program alone, VASP made r²SCAN+rVV10 single points on the same structures for 1099 steps of smaller fragments without spin. Its barriers differed from our DFT code's by a mean 0.004 eV (0.6% of their mean size), and by at most 0.03."], "outcome": "The top is a saddle that was converged on DFT's forces, with a negative curvature along its mode. DFT relaxations from its two sides gave the structures before and after it. Those could stop at 0.05 eV/Å, so either may be a shelf and no true minimum.", "top_above_the_reactants_eV": {"r²SCAN+rVV10": 1.74, "optB88-vdW": 1.45, "RPBE": 1.3}, "top_above_the_free_molecule_eV": {"r²SCAN+rVV10": -0.78, "optB88-vdW": -1.06, "RPBE": 1.2, "signs": "differ, but only by RPBE's"}, "reaction_energy_eV": {"rev-vdW-DF2": 0.38, "r²SCAN+rVV10": 0.57, "optB88-vdW": 0.44, "RPBE": 0.22, "range": "0.35 eV, 87% of their mean size (0.19 eV without RPBE)", "signs": "agree"}, "rates": {"about": "By transition-state theory, at kT/h over the highest in free energy of the top and the two sides, with no tunnelling, diffusion or count of equivalent paths. Where two fragments meet, a constant is per site, and is to be multiplied by both coverages. The adsorbate's atoms vibrate harmonically on a rigid slab, with imaginary modes and those under 50 cm⁻¹ raised to that, which understates the entropy of what is loosely bound.", "°C": [200, 300, 400], "forward": {"rev-vdW-DF2_zero_point_change_to_the_top_eV": -0.11, "rev-vdW-DF2_prefactor_over_the_top_at_300_°C_per_s": "8.9e+13", "log10_rate_constant_per_s": {"rev-vdW-DF2": [-0.9, 1.8, 3.6], "r²SCAN+rVV10": [-3.6, -0.4, 1.8], "optB88-vdW": [-0.4, 2.2, 4.0], "RPBE": [1.1, 3.4, 5.0], "range": [4.7, 3.8, 3.2], "range_without_RPBE": [3.2, 2.6, 2.2]}}, "backward": {"rev-vdW-DF2_zero_point_change_to_the_top_eV": -0.07, "rev-vdW-DF2_prefactor_over_the_top_at_300_°C_per_s": "1.6e+13", "log10_rate_constant_per_s": {"rev-vdW-DF2": [2.1, 4.1, 5.5], "r²SCAN+rVV10": [1.4, 3.5, 5.0], "optB88-vdW": [3.2, 5.0, 6.3], "RPBE": [2.4, 4.3, 5.7], "range": [1.8, 1.5, 1.3], "range_without_RPBE": [1.8, 1.5, 1.3]}}, "from_the_gas": {"about": "Of an ideal gas that is trapped at every collision, and then either leaves or takes this step, on 15 sites a nm².", "collisions_per_site_and_s_at_10_Pa": [5200.0, 4700.0, 4300.0], "log10_chance_per_collision": {"rev-vdW-DF2": [0.0, 0.0, -0.1], "r²SCAN+rVV10": [0.0, 0.0, -0.1], "optB88-vdW": [0.0, 0.0, 0.0], "RPBE": [-18.1, -15.8, -14.2], "range": [18.1, 15.8, 14.2], "range_without_RPBE": [0.0, 0.0, 0.1]}}}, "in_rev-vdW-DF2": {"apart": {"Al(CH3CH(CH2)CH3)2(dmap)*": "Al to 2 Al and 1 Cu; O to 1 Al; N to 1 Al", "Al(CH3CH(CH2)CH3)2*": "Al to 3 Al and 2 Cu; C to 1 Al", "dmap*": "O to 2 Al; N to 1 Al"}, "along_the_path": {"before": {"eV_against_the_top_on_the_structures_mesh": -0.67, "parting_Al1–O34_Å": 1.95, "bonded": "Al to 1 Al and 1 Cu; O to 1 Al"}, "top": {"eV_against_the_top_on_the_structures_mesh": 0.0, "parting_Al1–O34_Å": 3.81, "bonded": "Al to 1 Cu; O to 1 Al"}, "after": {"eV_against_the_top_on_the_structures_mesh": -0.27, "parting_Al1–O34_Å": 4.31, "bonded": "Al to 1 Cu; O to 2 Al"}}, "at_the_top": {"bonds_to_the_slab_Å": {"Al1–Cu(s)": [2.37], "O34–Al(s)": [1.78]}, "own_bonds_Å": {"Al1–C2": 2.0, "C2–C5": 1.53, "C5–C7": 1.53, "C5–C11": 1.53, "Al1–C15": 2.0, "C15–C18": 1.53, "C18–C20": 1.53, "C18–C24": 1.53, "C28–C32": 1.53, "C32–O34": 1.41, "C32–C35": 1.54, "C35–N38": 1.48, "N38–C39": 1.46, "N38–C43": 1.47}, "bader_charge_e": -0.53, "bader_charges_e": {"Al1": 1.92, "C2": -0.65, "C5": 0.08, "C7": 0.02, "C11": 0.02, "C15": -0.65, "C18": 0.09, "C20": 0.01, "C24": 0.02, "C28": 0.01, "C32": 0.57, "O34": -1.38, "C35": 0.31, "N38": -0.94, "C39": 0.31, "C43": 0.31}, "work_function_eV": {"clean": 4.1, "with_it": 3.49}, "d_band_centre_of_the_bonded_atoms_when_clean_eV": -3.42, "largest_move_of_a_slab_atom_Å": 0.39, "wavenumbers_cm-1": "36i 43 48 49 55 59 64 67 76 80 88 89 101 111 139 144 176 181 185 191 192 229 243 245 258 260 268 301 305 324 335 342 369 384 399 420 421 427 451 496 543 553 582 603 638 807 810 820 873 884 886 893 933 934 937 940 943 982 994 1003 1021 1024 1041 1065 1070 1083 1125 1127 1130 1143 1154 1158 1168 1176 1180 1233 1261 1263 1264 1270 1272 1289 1322 1336 1341 1344 1354 1358 1359 1379 1381 1384 1405 1418 1420 1421 1424 1427 1429 1430 1431 1436 1437 1441 1442 1443 1446 1450 2634 2686 2830 2845 2851 2858 2877 2886 2897 2901 2914 2915 2918 2920 2924 2928 2960 2963 2967 2971 2971 2976 2976 2987 2988 2993 3000 3008 3010 3012", "structure_Å": "Al1 0.00 0.00 2.45; C2 -1.59 0.47 3.58; H3 -1.24 0.64 4.61; H4 -2.17 -0.47 3.62; C5 -2.51 1.62 3.16; H6 -2.67 1.57 2.05; C7 -1.87 2.98 3.45; H8 -2.50 3.81 3.10; H9 -0.89 3.08 2.96; H10 -1.72 3.10 4.54; C11 -3.91 1.54 3.77; H12 -4.55 2.37 3.44; H13 -3.85 1.58 4.87; H14 -4.41 0.60 3.49; C15 1.44 -0.87 3.54; H16 1.39 -0.48 4.57; H17 1.11 -1.93 3.61; C18 2.88 -0.81 3.04; H19 2.89 -1.03 1.94; C20 3.46 0.59 3.21; H21 2.87 1.34 2.66; H22 3.46 0.88 4.28; H23 4.51 0.64 2.86; C24 3.78 -1.87 3.69; H25 3.83 -1.71 4.78; H26 3.40 -2.88 3.51; H27 4.81 -1.81 3.30; C28 -0.73 -4.47 3.40; H29 -0.79 -4.70 4.47; H30 -0.73 -5.42 2.84; H31 0.23 -3.97 3.20; C32 -1.89 -3.59 2.95; H33 -1.89 -2.67 3.57; O34 -1.80 -3.25 1.59; C35 -3.21 -4.34 3.20; H36 -3.29 -4.50 4.30; H37 -3.15 -5.34 2.73; N38 -4.45 -3.70 2.71; C39 -4.53 -2.31 3.12; H40 -4.43 -2.19 4.22; H41 -5.50 -1.89 2.82; H42 -3.74 -1.72 2.63; C43 -5.60 -4.45 3.23; H44 -5.63 -4.41 4.34; H45 -5.52 -5.51 2.92; H46 -6.53 -4.03 2.83; Cu(s) 0.05 -0.05 0.08; Al(s) -0.79 -2.52 0.31"}}, "notes": ["Whatever has over nine atoms other than H is in a wider cell than the rest. Each energy is taken against its own cell's clean slab.", "No barrier was sought between the gas and its adsorbed state."], "run_times": ["a search for a fragment's poses with the learned potential PET-MAD (184 atoms): 2,696 s on 16 vCPUs (AMD EPYC).", "a search for a step's saddles with the learned potential PET-MAD, 2 runs (184 atoms): 2,959 to 3,011 s each on 16 vCPUs (AMD EPYC, Intel Xeon).", "rev-vdW-DF2 search for a saddle and its ends in our DFT code, with the learned potential PET-MAD choosing the steps, 3 runs (184 atoms): 3,163 to 8,852 s each on 16 vCPUs (AMD EPYC, Intel Xeon).", "rev-vdW-DF2 relaxation of a slab in our DFT code (138 atoms): 83 s on 16 vCPUs (AMD EPYC).", "rev-vdW-DF2 single point on a slab in our DFT code, with a search for lower electronic states, 3 runs (138 to 184 atoms): 58 to 1,755 s each on 16 vCPUs (AMD EPYC, Intel Xeon).", "r²SCAN+rVV10 single point on a slab in our DFT code, with a search for lower electronic states, 2 runs (138 to 184 atoms): 311 to 376 s each on 16 vCPUs (AMD EPYC).", "optB88-vdW single point on a slab in our DFT code, with a search for lower electronic states, 2 runs (138 to 184 atoms): 238 to 305 s each on 16 vCPUs (Intel Xeon).", "RPBE single point on a slab in our DFT code, with a search for lower electronic states, 2 runs (138 to 184 atoms): 105 to 166 s each on 16 vCPUs (AMD EPYC, Intel Xeon).", "searches for saddles and their ends with a learned potential, and not DFT (184 atoms): 37 s on one shared H100.", "rev-vdW-DF2 force constants of an adsorbate by finite differences in our DFT code, 8 runs (184 atoms): 1,072 to 2,977 s each on 16 vCPUs (AMD EPYC, Intel Xeon)."]}